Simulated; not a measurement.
{"formula": "ThAu2Si2", "space_group": "I4/mmm", "property": "Seebeck coefficient against doping and temperature", "of": {"carriers": "holes"}, "method": {"name": "Boltzmann equation at a constant relaxation time, on HSE06's bands with spin–orbit coupling, as our own script fitted them to its levels and r²SCAN's", "program": "The DFT code and BoltzTraP2 26.3.1", "known_error": "In our tests on five undoped semimetals at 300 K, it had the wrong sign in two, and missed the measured coefficients by 8 to 79 μV/K, while it gave another, Fe₂VAl, a false gap of about 1 eV. In later tests with the DFT code on ScAs and WSi₂, whose bands overlap by over 1 eV, it had the right signs, and missed their small coefficients by up to 7 μV/K. Our only test on a doped crystal whose bands overlap by over 0.1 eV in r²SCAN was Cu₃SbSe₄, which is really a semiconductor, and there it missed measured coefficients by up to 370 μV/K."}, "notes": ["Each mass is that of one parabolic band with as many holes and the same conductivity or Seebeck coefficient. Those are of the holes alone, and count the undoped crystal's own among them.", "The values without an axis are for grains of all orientations side by side.", "While one sign of carrier conducts, the coefficient depends on how the relaxation time changes with energy, and not on its length. The second set of values has scattering in proportion to the density of states, which in doped crystals missed measurements by more, nearly always falling short, and sometimes had the wrong sign. Among undoped semimetals it had the measured sign in CoSi, NbP, NbAs, TaAs and ScAs, but on r²SCAN's bands not in Fe₂VAl.", "Doping only moves the Fermi level in the static crystal's bands, which is crude at 10²¹ per cm³. Phonon drag and polarons are left out, and whether the crystal can be so doped or so heated isn't calculated."], "caution": "Some of these results are doubtful; see the notes after them.", "structure": {"cell": {"a": 4.355, "c": 10.098}, "sites": [["Th", "2a", 0, 0, 0], ["Au", "4d", 0, 0.5, 0.25], ["Si", "4e", 0, 0, 0.3855]], "relaxed_in": "r²SCAN", "starting_structure": "a calculated one from the Materials Project"}, "values": {"seebeck_coefficient_microvolt_per_K": null}, "ground_state": {"method": "r²SCAN", "program": "dft", "energy_above_hull_meV_per_atom": 2, "magnetic_order": "none"}, "notes_on_the_results": {"notes": ["The fit to HSE06's levels misses by more than our check allows. The interpolation misses further points by about 17 meV, which is more than our check allows. So the figures are only a guide, and aren't counted as this crystal's values.", "The bands are r²SCAN's, corrected by a fit to HSE06's own levels at 97 k-points. Near the edges the fit misses a point that is left out of it by about 147 meV, on average.", "The bands have an overlap of 1.94 eV, against an overlap of 1.48 eV in r²SCAN with spin–orbit coupling. A narrow gap or an overlap can change much with the method, and these results with it. HSE06 places f bands only roughly, so these results would be unreliable if the narrow f bands of Th lay near a band edge, which this calculation doesn't tell.", "Within 0.3 eV of their top, the valence bands have maxima at the zone-boundary point k = (0, 0, 1) (one valley). Here k is in the reciprocal axes of the conventional cell. Valleys with a barrier of under 15 meV between them count as one.", "BoltzTraP2 interpolated the bands from 799 k-points that symmetry leaves distinct, and misses further points in and around the overlap by about 17 meV.", "If the real crystal has a gap, even HSE06 may leave it too narrow or closed, since the structure was relaxed without one, which can move the bonds that set it.", "The undoped crystal's own electrons and holes change the coefficient by 10 μV/K or more up to 10²¹ per cm³ at 300 K, up to 10²¹ at 600 K and up to 10²¹ at 900 K, and the second set's often at heavier doping and lower temperature too. Those values hang on the overlap, and on giving electrons and holes the same relaxation time.", "The undoped values hang on the overlap, and the coefficient above all on the assumption that electrons and holes have the same relaxation time. At 300 K the two sets disagree even in its sign, so the bands alone don't settle it.", "The highest power factor is sought among the dopings of 10¹⁷ to 10²¹ per cm³ that give the coefficient the carriers' own sign, and leave the Fermi level within 0.5 eV of the overlap. At 300, 600 and 900 K it is still rising at one of those limits. At 300, 600 and 900 K its coefficient is under 100 μV/K in size, so the carriers' own conduction of heat would leave a poor thermoelectric."]}, "run_times": {"this_property": ["r²SCAN+SOC single point with band energies, 9 runs (5 atoms, 512 k-points): from 10 s (bands at 48 k-points) to 17 s (bands at 127 k-points) on 16 vCPUs (AMD EPYC), summing to 2.0 min.", "r²SCAN+SOC single point with band energies (5 atoms, 512 k-points, bands at 12 k-points): 22 s on 4 vCPUs (AMD EPYC).", "Gaussian-process model of a hybrid's correction to the bands, 5 runs: 2 s each on 4 vCPUs (Intel Xeon), summing to 10 s.", "HSE06+SOC single point with band energies, 4 runs (5 atoms, 75 k-points, light settings): from 35 s (bands at 20 k-points) to 45 s (bands at 25 k-points) on 16 vCPUs (AMD EPYC), summing to 2.6 min.", "BoltzTraP2, band interpolation and Boltzmann transport (5 atoms, 11 bands, 799 irreducible k-points): 48 s on 4 vCPUs (Intel Xeon).", "BoltzTraP2, band interpolation and search for valleys (5 atoms, 11 bands, 799 irreducible k-points): 36 s on 4 vCPUs (Intel Xeon).", "Together these used 82 vCPU-minutes."]}}